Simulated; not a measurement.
{"formula": "Sr2NF", "space_group": "R-3m", "property": "band gap under pressure", "method": {"name": "r²SCAN, from cells of slightly less and more volume with the shape and atoms relaxed, at 0 K", "program": "dft", "known_error": "In our tests of r²SCAN on nine mostly stiff crystals without moments, the gap's dE/d ln V was on average 1.0 eV from the measured one and its dE/dP 7 meV per GPa, though a soft crystal's error per GPa can be many times that."}, "notes": ["The remaining notes are on the crystal's structure and ground state.", "The gap in r²SCAN is typically 20 to 30% too narrow, by our tests."], "values": {"gap_slope_with_pressure_meV_per_GPa": 71.9, "gap_slope_with_log_volume_eV": -4.3, "least_direct_gap_slope_with_log_volume_eV": -4.47, "hydrostatic_bulk_modulus_GPa": 59.8}, "structure": {"cell": {"a": 3.772, "c": 18.341}, "sites": [["Sr", "6c", 0, 0, 0.2588], ["N", "3a", 0, 0, 0], ["F", "3b", 0, 0, 0.5]], "relaxed_in": "r²SCAN", "starting_structure": "a calculated one from the Alexandria database"}, "ground_state": {"method": "r²SCAN", "program": "dft", "energy_above_hull_meV_per_atom": 0, "band_gap_eV": 1.94, "magnetic_order": "none"}, "notes_on_the_results": {"notes": ["With 2% less and more volume (steps of 0.02 in ln V), and the shape and atoms relaxed, the pressure changes by +1.25 and −1.14 GPa, which is a bulk modulus of 59.8 GPa. Each 1% of volume changes a by 0.27% and c by 0.47%.", "The r²SCAN gap changes by +89 meV when squeezed and by −83 meV when stretched, so dE/d ln V is −4.30 eV and dE/dP is 71.9 meV per GPa.", "The least direct gap changes by +93 meV when squeezed and by −86 meV when stretched, so its dE/d ln V is −4.47 eV and its dE/dP is 74.7 meV per GPa."]}, "run_times": {"this_property": ["r²SCAN relaxation in a fixed cell, 5 runs (4 atoms, 500 k-points): from 6 s (1 step) to 12 s (3 steps) on 4 vCPUs (AMD EPYC), summing to 42 s.", "r²SCAN single point with band energies, 3 runs (4 atoms, 108 k-points, bands at 35 k-points): 5 s each on 4 vCPUs (AMD EPYC), summing to 15 s.", "Together these used 3.8 vCPU-minutes."]}}